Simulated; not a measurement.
{"formula": "In3AsS3", "space_group": "Cm", "property": "surface energy and band edges", "of": {"face": "(0 1 0)", "termination": "In3AsS3, with In3AsS3 at 2.03 Å beneath it as cut"}, "method": {"name": "r²SCAN+rVV10 on a slab", "program": "dft"}, "notes": ["The cut breaks 4.2 In–S (2.51 to 2.56 Å) and 2.1 In–As (2.60 Å) bonds per nm², for the two new faces together.", "The slab is bare and stoichiometric. A learned potential (PET-OMat) chose its cut and starting positions, from which r²SCAN+rVV10 relaxed it, with its middle held."], "caution": "Some of these results are doubtful; see the notes after them.", "values": {"surface_energy_J_per_m2": null, "ionisation_energy_eV": null, "electron_affinity_eV": null}, "structure": {"cell": {"a": 13.635, "b": 4.058, "c": 7.06, "beta": 101.59}, "sites": [["In", "2a", 0, 0, 0], ["In", "2a", 0.2192, 0, 0.7627], ["In", "2a", 0.4801, 0, 0.4857], ["As", "2a", 0.4142, 0, 0.8036], ["S", "2a", 0.1797, 0, 0.0798], ["S", "2a", 0.6669, 0, 0.5459], ["S", "2a", 0.917, 0, 0.2902]], "relaxed_in": "r²SCAN+rVV10", "starting_structure": "a calculated one, made by putting other elements into a structure from the Materials Project or the Crystallography Open Database and relaxing it with the learned potential PET-OMat", "slab": {"atoms": 63, "thickness_A": 18.3, "surface_cell": {"a": 7.06, "b": 13.64, "gamma": 101.6}}}, "ground_state": {"method": "r²SCAN+rVV10", "program": "dft", "energy_above_hull_meV_per_atom": 73, "magnetic_order": "none"}, "notes_on_the_results": {"notes": ["More than 3.5 Å below the face, neighbouring atoms move 0.5 Å against each other as the slab relaxes, so it may no longer be a piece of this crystal. So its figures are unreliable, and none is given as a value.", "The remaining notes are on the crystal's structure and ground state.", "At its size, the gap in r²SCAN+rVV10 is typically 20 to 40% too narrow, by our tests, and can be under half the real one."], "on_the_method": {"known_error": "None applies, since it gives no value."}}, "run_times": {"this_property": ["The learned potential PET-OMat, first guess at the structure, which DFT may not use (7 atoms): 16 s on 4 vCPUs (Intel Xeon).", "The learned potential PET-OMat, screening and relaxations of candidate slabs, 3 runs (at most 128 atoms): from 50 s (1 face) to 6.5 min (15 faces) on 16 vCPUs (AMD EPYC), summing to 8.4 min.", "r²SCAN+rVV10 relaxation in a fixed cell, 2 runs (cell with vacuum): 5 s (42 atoms, 8 k-points, 6 steps) and 6 s (28 atoms, 12 k-points, 7 steps) on one H100 GPU.", "r²SCAN+rVV10 relaxation in a fixed cell, 3 runs (cell with vacuum): from 33 s (28 atoms, 36 k-points, 2 steps) to 76 s (63 atoms, 8 k-points, 9 steps) on 16 vCPUs (AMD EPYC), summing to 2.4 min.", "r²SCAN+rVV10 relaxation in a fixed cell (21 atoms, 18 k-points, cell with vacuum, 6 steps): 63 s on 4 vCPUs (AMD EPYC 9R45).", "r²SCAN+rVV10 single point, 6 runs: from 31 s (7 atoms, 204 k-points) to 3.4 min (42 atoms, 12 k-points, cell with vacuum) on 4 vCPUs, summing to 9.7 min.", "r²SCAN+rVV10 single point, 13 runs: from 8 s (14 atoms, 98 k-points) to 6.9 min (56 atoms, 56 k-points, cell with vacuum) on 16 vCPUs, summing to 20 min.", "r²SCAN+rVV10 single point with band energies, 2 runs (cell with vacuum): 2.3 min (28 atoms, 84 k-points, bands at 24 k-points) and 3.8 min (63 atoms, 12 k-points, bands at 17 k-points) on 16 vCPUs (Intel Xeon).", "r²SCAN+rVV10 single point with band energies, 2 runs (7 atoms, bands at 1 k-point): 12 s (80 k-points) and 14 s (96 k-points) on 4 vCPUs (Intel Xeon).", "HSE06 single point with band energies (7 atoms, 80 k-points, bands at 1 k-point): 10 s on 16 vCPUs (AMD EPYC).", "HSE06 single point (21 atoms, 15 k-points, cell with vacuum): 62 s on 16 vCPUs (AMD EPYC).", "Together these used 11 vCPU-hours and 11 s of an H100.", "These runs were for 4 cuts of its faces together."]}}